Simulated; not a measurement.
{"material": "amorphous Ge₂₃Se₇₇", "family": "selector and phase-change alloys", "design": {"base": "Se", "second": "Ge", "second_percent": 23, "third": null, "third_percent": 0, "fourth": null, "fourth_percent": 0}, "nominal_atomic_percent": {"Ge": 23.0, "Se": 77.0}, "method": "One cell of this glass, which learned potentials quenched from the melt and DFT then relaxed. One cell's values scatter about the glass's. The melts were cooled under a load, which was chosen to bring six trial glasses near their measured densities. So fast a quench leaves more disorder than a real glass has, and the composition may really crystallise or unmix. VASP then calculated the cells in r²SCAN+rVV10 at one k-point, without spin. A cell counts as relaxed if no force is over 0.15 eV/Å. A learned potential proposes how the ions follow a strain or a field, and directions in which it slides are pinned. That can leave one cell's modulus a fifth too high. The moduli are Voigt's averages, an upper bound. Neighbours are counted within 0.4 Å of the sum of their covalent radii but not across four-membered rings, and their means are over the atoms. The mean bond length averages each kind of bond's median. The formation energy is from the elements' crystals and molecules, whose runs had their own cutoff and k-meshes, with no correction. The electrons' responses are plain r²SCAN's. The spectrum is of independent electrons on a finer mesh, with the empty bands raised by HSE06's shift. Tauc's line is fitted where α is 100,000 to 400,000 per cm. The index is at 1550 nm, from that spectrum alone. The index leaves out the defects' absorption, below the Tauc gap or under 0.25 eV in r²SCAN. A nearly gapless cell's index can be a fifth from the others'.", "check_against_measurements": {"summary": "Against measurements on chalcogenide films and glasses, this method's mean error, and its root-mean-square error in a change, were: density 3% low and 4% (32 cases, and 1 with no value); Young's modulus 14% low and 20% (32 cases); index 7% high and 11% (18 cases); dielectric constant κ 4% high and 24% (8 cases, and 2 with no value); Tauc gap 22% low and 29% (27 cases). Over amorphous materials of all sorts, they were 1% high and 2% for 50 bond lengths, and 1% high and 13% for 53 coordination numbers. Between like materials the Tauc gap did no better than predicting no change. There were too few cases to judge dielectric constant κ. No formation energy or thermal conductivity was compared.", "properties": {"density": {"bar": "met", "least_change_taken_as_resolved": "10%"}, "Young's modulus": {"bar": "missed, with an error in a change of 20%, against a bar of 13% and 44% for predicting no change", "least_change_taken_as_resolved": "22%"}, "refractive index": {"bar": "missed, with an error in a change of 11%, against a bar of 3.5% and 22% for predicting no change", "least_change_taken_as_resolved": "13%"}, "mean bond length": {"bar": "missed, with an error in a change of 2.7% among films, against a bar of 2% and 22% for predicting no change", "least_change_taken_as_resolved": "4%"}, "mean coordination number": {"bar": "missed, with an error in a change of 13% (15% among films), against a bar of 10% and 69% for predicting no change", "least_change_taken_as_resolved": "17%"}}, "failed": {"Tauc gap, between like materials": "an error in a change of 29%, against a bar of 9% and 24% for predicting no change"}}, "atoms_in_the_cell": {"Ge": 23, "Se": 77}, "density_g_per_cm3": 4.293, "youngs_modulus_gpa": 14.406, "mean_coordination": 2.46, "mean_bond_length_angstrom": 2.38, "formation_energy_ev_per_atom": -0.121, "static_dielectric_constant": 8.267, "refractive_index": 2.544, "tauc_gap_ev": 1.696, "bulk_modulus_gpa": 11.718, "shear_modulus_gpa": 5.562, "electronic_dielectric_constant": 6.463, "hse06_gap_between_levels_at_gamma_ev": 1.926, "failures": [], "structure_from_the_learned_potential": {"cubic_cell_side_angstrom": 14.441, "positions_angstrom": {"Ge": [[13.363, 11.096, 14.116], [12.641, 14.04, 13.362], [10.289, 1.338, 7.314], [3.601, 5.107, 2.122], [6.198, 13.404, 13.653], [4.072, 13.835, 7.157], [8.954, 7.177, 4.894], [13.236, 4.604, 1.268], [9.284, 14.155, 0.684], [8.973, 10.749, 5.994], [4.175, 13.741, 10.779], [1.942, 0.078, 8.267], [9.275, 14.176, 4.257], [5.973, 6.788, 3.077], [0.595, 7.07, 7.346], [7.745, 4.77, 9.655], [13.433, 9.995, 3.083], [1.413, 2.379, 2.185], [6.454, 6.563, 12.412], [1.125, 11.726, 4.393], [12.42, 5.94, 12.518], [14.199, 4.953, 9.447], [12.312, 0.534, 10.031]], "Se": [[1.771, 4.365, 3.469], [10.192, 6.524, 6.848], [14.341, 13.893, 7.206], [12.091, 4.644, 10.56], [4.206, 1.324, 12.023], [4.193, 11.68, 6.079], [11.292, 4.946, 14.375], [5.086, 11.977, 12.126], [7.176, 2.797, 8.443], [4.461, 7.292, 13.538], [4.39, 11.412, 1.721], [10.058, 0.383, 10.76], [12.228, 2.221, 8.353], [14.2, 2.597, 0.51], [7.86, 12.871, 5.656], [0.352, 9.393, 13.322], [0.196, 6.476, 0.785], [10.729, 9.701, 8.901], [14.048, 4.923, 7.07], [12.914, 4.534, 3.634], [7.411, 9.751, 0.998], [0.418, 0.751, 3.598], [4.757, 4.39, 5.749], [7.673, 1.396, 1.253], [11.25, 0.462, 5.34], [9.467, 10.927, 10.391], [3.446, 2.038, 0.996], [2.066, 10.715, 6.352], [11.636, 8.195, 12.154], [2.301, 2.453, 8.344], [1.937, 13.25, 10.274], [7.406, 4.631, 13.429], [3.42, 8.588, 11.799], [5.624, 13.951, 8.95], [8.034, 1.672, 3.605], [7.49, 7.389, 1.344], [6.263, 10.544, 2.852], [13.23, 12.961, 9.035], [3.285, 4.176, 14.396], [2.252, 13.838, 4.258], [11.961, 9.924, 1.244], [13.67, 8.858, 6.524], [1.272, 10.307, 2.469], [6.475, 1.067, 12.561], [9.47, 5.759, 3.004], [10.926, 1.062, 14.126], [8.539, 6.733, 8.498], [9.311, 14.076, 8.66], [3.732, 7.42, 2.66], [7.418, 9.64, 7.426], [5.295, 0.773, 5.665], [11.913, 11.976, 12.428], [11.05, 11.14, 7.094], [8.683, 3.0, 6.667], [1.322, 3.309, 10.306], [3.639, 2.398, 5.167], [10.659, 3.855, 3.757], [3.735, 5.416, 7.582], [8.394, 12.524, 13.645], [5.84, 4.449, 2.649], [0.324, 5.907, 12.958], [10.042, 12.837, 2.489], [8.974, 4.296, 11.71], [13.687, 1.121, 11.858], [5.171, 13.59, 1.377], [2.51, 10.41, 12.873], [7.901, 8.405, 11.891], [5.692, 5.786, 10.302], [9.329, 9.429, 4.049], [0.546, 7.192, 9.727], [2.803, 7.331, 6.544], [13.056, 8.024, 4.403], [13.213, 11.941, 4.435], [6.592, 7.175, 5.336], [7.35, 11.114, 9.19], [9.68, 8.299, 13.419], [14.198, 13.157, 0.503]]}}, "structure_relaxed_by_dft": {"cubic_cell_side_angstrom": 14.42, "positions_angstrom": {"Ge": [[13.348, 11.042, 14.076], [12.663, 14.022, 13.372], [10.242, 1.346, 7.339], [3.556, 5.083, 2.13], [6.21, 13.426, 13.663], [4.086, 13.783, 7.147], [8.949, 7.191, 4.874], [13.242, 4.619, 1.268], [9.284, 14.117, 0.709], [8.887, 10.737, 6.008], [4.205, 13.725, 10.768], [1.948, 0.043, 8.226], [9.176, 14.134, 4.291], [5.976, 6.726, 3.047], [0.558, 7.037, 7.304], [7.734, 4.814, 9.64], [13.439, 9.965, 3.047], [1.386, 2.345, 2.219], [6.434, 6.634, 12.445], [1.181, 11.706, 4.321], [12.413, 5.915, 12.495], [14.16, 4.887, 9.402], [12.311, 0.521, 10.053]], "Se": [[1.742, 4.342, 3.506], [10.231, 6.539, 6.791], [14.291, 13.815, 7.227], [12.081, 4.557, 10.56], [4.227, 1.349, 11.988], [4.239, 11.644, 6.014], [11.281, 4.955, 14.366], [5.097, 11.976, 12.163], [7.129, 2.817, 8.476], [4.362, 7.27, 13.492], [4.349, 11.445, 1.75], [10.056, 0.415, 10.797], [12.246, 2.174, 8.326], [14.187, 2.588, 0.519], [7.752, 12.854, 5.704], [0.337, 9.378, 13.187], [0.223, 6.493, 0.78], [10.728, 9.682, 8.825], [14.039, 4.86, 7.028], [12.894, 4.519, 3.632], [7.226, 9.704, 0.917], [0.405, 0.694, 3.619], [4.737, 4.369, 5.744], [7.674, 1.399, 1.265], [11.166, 0.416, 5.36], [9.53, 10.891, 10.377], [3.447, 2.002, 1.054], [2.12, 10.66, 6.261], [11.602, 8.138, 12.054], [2.338, 2.435, 8.267], [1.977, 13.196, 10.246], [7.324, 4.637, 13.375], [3.426, 8.663, 11.759], [5.655, 13.957, 8.939], [8.0, 1.684, 3.61], [7.54, 7.385, 1.369], [6.202, 10.523, 2.865], [13.198, 12.905, 9.079], [3.254, 4.105, 14.392], [2.313, 13.826, 4.233], [11.93, 9.891, 1.235], [13.58, 8.819, 6.519], [1.297, 10.272, 2.393], [6.496, 1.078, 12.502], [9.526, 5.835, 2.954], [10.959, 1.053, 14.197], [8.553, 6.726, 8.439], [9.298, 14.071, 8.705], [3.747, 7.406, 2.63], [7.371, 9.609, 7.469], [5.266, 0.732, 5.592], [11.855, 11.982, 12.454], [10.983, 11.186, 7.047], [8.62, 3.007, 6.681], [1.316, 3.25, 10.235], [3.617, 2.364, 5.16], [10.634, 3.882, 3.737], [3.728, 5.425, 7.586], [8.401, 12.525, 13.592], [5.784, 4.376, 2.639], [0.346, 5.878, 12.943], [9.931, 12.769, 2.534], [8.971, 4.447, 11.704], [13.712, 1.132, 11.869], [5.217, 13.599, 1.432], [2.493, 10.46, 12.855], [7.907, 8.5, 12.023], [5.743, 5.976, 10.251], [9.255, 9.44, 4.031], [0.522, 7.129, 9.694], [2.778, 7.299, 6.506], [13.027, 7.997, 4.376], [13.241, 11.914, 4.393], [6.595, 7.094, 5.325], [7.378, 11.134, 9.196], [9.758, 8.43, 13.467], [14.242, 13.082, 0.485]]}}, "run_times": ["melt and quench on a learned NEP in LAMMPS, and an anneal on PET-MAD-S 1.6, 6 runs (100 atoms): 791 to 1,201 s each on 4 vCPUs (AMD EPYC).", "r²SCAN+rVV10 relaxation in VASP, 6 runs (100 atoms): 435 to 1,938 s each on 16 vCPUs (AMD EPYC, Intel Xeon).", "r²SCAN response to a field in VASP, 4 runs (100 atoms): 1,221 to 2,270 s each on 16 vCPUs (AMD EPYC, Intel Xeon).", "r²SCAN+rVV10 force constants in VASP, 4 runs (100 atoms): 515 to 1,366 s each on 16 vCPUs (AMD EPYC, Intel Xeon).", "r²SCAN+rVV10 elastic constants in VASP, 6 runs (100 atoms): 712 to 1,521 s each on 16 vCPUs (AMD EPYC).", "HSE06 levels in VASP, 4 runs (100 atoms): 158 to 204 s each on 16 vCPUs (AMD EPYC, Intel Xeon).", "r²SCAN optical spectrum in VASP, 4 runs (100 atoms): 534 to 703 s each on 16 vCPUs (AMD EPYC)."]}